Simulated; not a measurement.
{"formula": "ZrNiSn", "space_group": "F-43m", "property": "the paramagnet's gap, local moments and mass enhancement, from its d electrons' repulsion", "method": {"name": "DFT+DMFT, starting from the crystal as relaxed in r²SCAN", "program": "w2dynamics 1.1.5; Quantum ESPRESSO 7.5; TRIQS 4.0.2", "settings": {"double_counting": "fixed", "kelvin": 600, "anion_u": true}, "run_in": "r²SCAN+DMFT at 600 K with a fixed double counting", "by_quantity": ["band gap: r²SCAN+DMFT at 600 K with a fixed double counting, paramagnetic"], "in_general": "Dynamical mean-field theory solves open d shells' density–density repulsion by quantum Monte Carlo, without magnetic order, spin–orbit coupling or correlations between atoms. It starts from DFT, with a fixed U lowering anions' p levels. U is from linear response (±0.5 eV), and J 70% of the atom's. Gaps are mostly within 1 eV of measurement (Fe₂O₃'s is nearly doubled), γ within about threefold. Some Mott insulators stay metallic. Its bands are r²SCAN's, or PBEsol's if that loop fails, lets a d count run away or loses a high spin. In our tests its gaps on r²SCAN's and PBEsol's bands differed by up to about 0.8 eV, either way. On r²SCAN's its γ was lower in 9 of 10 metals, typically by 15%, and so further below measurement in 8. On r²SCAN's bands over a third of the high-spin oxides of Mn, Fe and Co didn't settle, and so got no values. On PBEsol's, the fluoride MnF₂'s gap is 2 to 4 eV too narrow. Quantum ESPRESSO gives the bands and U. TRIQS gives the orbitals and lattice sums, and w2dynamics the Monte Carlo, which TRIQS repeats. Our own scripts run the loop, fit the self-energy, and derive gaps, masses and γ.", "caveats": ["A broad band may give none, though it holds many states. The gap is found from a self-energy that is continued from imaginary frequencies, so gaps that differ by under about 0.4 eV may differ only by noise.", "Hund's coupling, the double counting and the use of a U on anions were chosen here to suit measured gaps, masses and heat capacities, perhaps including this crystal's."]}, "values": {"paramagnet's_state_by_DMFT_(insulator_semimetal_bad_metal_damped_metal_or_Fermi_liquid)": "insulator", "paramagnet's_gap_by_DMFT_in_eV": 0.5, "magnetic_ions'_share_of_the_states_at_the_poorer_edge_of_the_gap_by_DMFT_taken_as_0_if_there_is_no_gap_or_a_wide_band_sets_it_in_%": 0, "mass_enhancement_by_DMFT": null, "electronic_heat_capacity_coefficient_γ_by_DMFT_per_formula_unit_in_mJ/(mol_K²)": null, "paramagnet's_largest_lasting_local_moment_along_one_axis_by_DMFT_in_μB": 0.0, "largest_instantaneous_local_moment_along_one_axis_by_DMFT_in_μB": 0.99}, "structure": {"cell": {"a": 6.114}, "sites": [["Zr", "4a", 0, 0, 0], ["Ni", "4c", 0.25, 0.25, 0.25], ["Sn", "4b", 0.5, 0.5, 0.5]], "relaxed_in": "r²SCAN", "starting_structure": "a calculated one from the Materials Project"}, "notes_on_the_results": {"notes": ["DFT+DMFT of the paramagnet at 600 K, by w2dynamics and TRIQS on Quantum ESPRESSO's r²SCAN bands without spin (with a GGA's pseudopotentials). The d shells have U from linear response in PBEsol and J at 70% of the free atom's: 8.3 and 0.93 eV for Ni. The d shells of Zr get no U. The double counting is fixed at the bands' own d counts, which holds the shells near those, in place of the density's feedback.", "The paramagnet is an insulator, with a gap of 0.5 eV, where the bands have a gap of 0.5 eV. In their nearest 0.5 eV, the main bodies of states are 24% Ni d on the filled side and 26% Ni d on the empty one. They begin 0.2 eV further apart than the gap's edges, so the few states that set it may be of another kind.", "Ni's d shell holds 9.00 electrons with its share of the bonds (8.91 in the bands), and that number fluctuates by ±0.67. Electrons in each orbital, lowest level first (x lies along a, and z at right angles to a and b): dxz, dyz and dxy 1.78 × 3; dz² and dx²−y² 1.83 × 2.", "Ni's moment is 0.99 μB at any instant, as a root mean square along one axis, and 0.01 μB of that lasts rather than being screened. Its d states peak at about −1.7 eV from the middle of the gap. Peaks that lie over 1 eV away are rough, and may merge. A broad band may give none, though it holds many states. The gap is found from a self-energy that is continued from imaginary frequencies, so gaps that differ by under about 0.4 eV may differ only by noise."], "on_the_method": {"caveats": ["In their nearest 0.5 eV, the main bodies of states are 24% Ni d on the filled side and 26% Ni d on the empty one. They begin 0.2 eV further apart than the gap's edges, so the few states that set it may be of another kind."]}}, "run_times": {"this_calculation": ["Quantum ESPRESSO, DFPT@PBEsol linear-response Hubbard U with its ground state (3 atoms, 1 perturbed atom, coarse k- and q-meshes): 29 s on 16 vCPUs (AMD EPYC)."]}}